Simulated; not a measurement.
{"formula": "CrThS3", "space_group": "Pnma", "property": "effective masses", "method": {"name": "r²SCAN without spin–orbit coupling or phonons, as the bare bands' conductivity masses, averaged over each edge's carriers at 300 K", "program": "The DFT code and BoltzTraP2 26.3.1", "known_error": "We have no test on magnets or on bands as narrow as its holes', whose masses depend strongly on the functional, and whose real carriers often hop as small polarons."}, "notes": ["A carrier's mass is the harmonic mean over directions.", "The distance to the next band is the least at one k-point, among the states within 0.1 eV of the edge.", "The moments are held in their order, which a real crystal may have lost at 300 K. Another order, even of nearly the same energy, can halve or double a heavy mass.", "Values are capped at 50 mₑ. A heavier mass is only rough, and the interpolation's noise can make it far too light.", "In reality an actinide's 5f bands are much changed by spin–orbit coupling and by correlation, which are left out, so the figures for any edge that is made of them are only a rough guide.", "The remaining notes are on the crystal's structure and ground state.", "r²SCAN can choose the wrong magnetic order, or give one to a crystal that really has none."], "caution": "Some of these results are doubtful; see the notes after them.", "structure": {"cell": {"a": 7.478, "b": 8.921, "c": 6.239}, "sites": [["Cr", "4a", 0, 0, 0], ["Th", "4c", 0.1166, 0.25, 0.452], ["S", "4c", 0.4599, 0.25, 0.6352], ["S", "8d", 0.1673, 0.5567, 0.6757]], "relaxed_in": "r²SCAN", "starting_structure": "a calculated one from the Materials Project"}, "values": {"electron_mass_mₑ": 2.1, "electron_masses_by_direction_mₑ": {"along b": 1.2, "along c": 1.7, "along a": "over 50"}, "electron_density_of_states_mass_mₑ": 3.3, "effective_density_of_conduction_states_at_300_K_per_cm3": 1.5e+20, "distance_to_the_next_conduction_band_of_its_spin_eV": 0.0, "hole_mass_mₑ": 5.9, "hole_masses_by_direction_mₑ": {"along b": 4.6, "along c": 6.2, "along a": 7.7}, "hole_density_of_states_mass_mₑ": 4.0, "effective_density_of_valence_states_at_300_K_per_cm3": 2e+20, "distance_to_the_next_valence_band_of_its_spin_eV": 0.0}, "ground_state": {"method": "r²SCAN", "program": "dft", "energy_above_hull_meV_per_atom": 0, "magnetic_order": "antiferromagnetic"}, "notes_on_the_results": {"notes": ["Electrons: 1.17 mₑ along b, 1.71 along c and 55 along a, with a harmonic mean of 2.05. Their density-of-states mass, with all bands and valleys, is 3.34 mₑ. Two bands of one spin meet at the edge.", "The gap of these bands, 0.62 eV, is well under HSE06's, 2.00, but HSE06 can overstate the gaps of such compounds, so either may be the nearer.", "The magnetic cell is twice as large as the crystal's primitive cell. That folds the bands, so the next band can be the same one, brought from another wavevector.", "The remaining notes are on the crystal's structure and ground state.", "In its magnetic order, a distortion shifts atoms by up to 0.03 Å, which is averaged out in the structure that is given.", "Without a U, the gap in r²SCAN of a compound with moments on an open d shell can be several times too narrow."]}, "run_times": {"this_property": ["r²SCAN single point with band energies, 8 runs (40 atoms, 48 k-points, spin-polarised): from 35 s (bands at 1 k-point) to 7.4 min (bands at 160 k-points) on 16 vCPUs (AMD EPYC), summing to 41 min.", "BoltzTraP2, band interpolation and Boltzmann transport (40 atoms, 20 bands, 279 irreducible k-points): 3 s on 4 vCPUs (AMD EPYC).", "Together these used 11 vCPU-hours."]}}